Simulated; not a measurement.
{"formula": "Bi6SeO12", "space_group": "R-3", "property": "band gap", "method": {"name": "HSE06, without phonons or spin–orbit coupling, but for the values that name the coupling", "program": "dft", "known_error": "In our tests on 56 compounds of Tl, Pb or Bi, HSE06 without spin–orbit coupling missed the measured gap by 0.5 eV on average, and was usually too wide."}, "notes": ["HSE06's band edges were sought on its k-mesh, at points where the ground state's bands lie at or near their edges, and where its own levels pointed to a narrower gap. So a place that symmetry doesn't fix is usually taken from those bands, and is only rough.", "The change that spin–orbit coupling makes to the gap is from HSE06 made self-consistent with it.", "In our tests on 16 gaps under 4 eV, HSE06 with the coupling was 0.2 eV narrower than measured on average, and it can be 1 eV narrower in an ionic crystal.", "Coordinates of k are in the reciprocal axes of the conventional cell."], "structure": {"cell": {"a": 10.412, "c": 9.186}, "sites": [["Bi", "18f", 0.0471, 0.2372, 0.6597], ["Se", "3a", 0, 0, 0], ["O", "18f", 0.0363, 0.161, 0.8894], ["O", "18f", 0.0399, 0.203, 0.3922]], "relaxed_in": "r²SCAN", "starting_structure": "a calculated one from the Alexandria database"}, "values": {"band_gap_eV": 3.03, "gap_type": "indirect", "valence_top_at": "near k = (0.86, −0.06, 0.05)", "conduction_bottom_at": "zone-boundary point k = (0, 1, 0.5)", "least_direct_gap_eV": 3.25, "least_direct_gap_at": "zone-boundary point k = (0, 1, 0.5)", "band_gap_with_spin_orbit_eV": 2.87, "least_direct_gap_with_spin_orbit_eV": 3.1}, "ground_state": {"method": "r²SCAN", "program": "dft", "energy_above_hull_meV_per_atom": 103, "band_gap_eV": 2.29, "band_gap_with_spin_orbit_eV": 2.16, "magnetic_order": "none"}, "run_times": {"this_property": ["HSE06 single point with band energies, 2 runs (19 atoms): 40 s (54 k-points, bands at 4 k-points) and 53 s (3×3×3 k-mesh, bands at 3 k-points) on 16 vCPUs.", "HSE06+SOC single point with band energies (19 atoms, 3×3×3 k-mesh, bands at 3 k-points): 2.5 min on 32 vCPUs (Intel Xeon).", "Together these used 1.7 vCPU-hours."]}}